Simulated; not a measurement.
{"formula": "PtSb2", "space_group": "Pa-3", "property": "sound speeds, the Debye temperature, and rough estimates of the thermal conductivity", "method": {"name": "Christoffel's equation for sound, starting from the crystal as relaxed in PBEsol", "program": "dft", "run_in": "PBEsol", "by_quantity": ["Debye temperature, longitudinal speed of sound, transverse speed of sound: PBEsol, from the elastic constants"], "in_general": "The elastic constants, from strained cells in the ground state's own method, give the speeds and the Debye temperature. Cahill's model gives the conductivity of a glass, and Slack's formula a rough one for the crystal, with no scattering calculated and the anharmonicity guessed from Poisson's ratio. In our test on 51 measured crystals, with r²SCAN's elastic constants, Slack's was typically off by a factor of 2.6, either way. The ground state's own program gives the stresses. Our own scripts fit the elastic constants to them, and apply the published formulas."}, "structure": {"cell": {"a": 6.463}, "sites": [["Pt", "4a", 0, 0, 0], ["Sb", "8c", 0.3745, 0.3745, 0.3745]], "relaxed_in": "PBEsol", "starting_structure": "a measured one from the Crystallography Open Database"}, "values": {"longitudinal_sound_speed_of_a_polycrystal_in_km/s": 4.36, "shear_sound_speed_of_a_polycrystal_in_km/s": 2.42, "Debye_mean_of_the_sound_speeds_in_km/s": 2.67, "highest_sound_speed_in_any_direction_in_km/s": 4.7, "lowest_sound_speed_in_any_direction_in_km/s": 2.16, "acoustic_impedance_of_a_polycrystal_in_MRayl": 47.0, "Debye_temperature_from_the_elastic_constants_in_K": 282, "least_lattice_thermal_conductivity_at_300_K_by_Cahill's_model_in_W/(m_K)": 0.6, "lattice_thermal_conductivity_at_300_K_by_Slack's_formula_in_W/(m_K)": null}, "notes_on_the_results": {"notes": ["Sound, from the elastic constants by the DFT code's PBEsol: in a polycrystal 4.36 km/s lengthwise and 2.42 in shear, from a bulk modulus of 121 GPa, a shear modulus of 63.1 GPa and a density of 10.79 g/cm³. Its acoustic impedance is 47.0 MRayl.", "The three waves' speeds in km/s are 4.70, 2.16 and 2.16 along a. Over all directions they range from 2.16 to 4.70.", "Debye temperature: 282 K, from a mean speed of 2.67 km/s, which is over the single crystal's directions and weights the slowest waves most.", "Cahill's model gives 0.60 W/(m K) at 300 K for the conductivity that its lattice would have as a glass, which is roughly the least that it could have.", "In PBEsol it is a metal, whose electrons carry and scatter heat, so Slack's estimate is left out."]}, "run_times": {"this_calculation": ["PBEsol relaxation in a fixed cell for the elastic constants, 2 runs (12 atoms, 11×11×11 k-mesh, 4 steps): 3.1 min each on 16 vCPUs (Intel Xeon)."]}}